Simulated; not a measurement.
{"compound": "Sc(C5Me5)(C4H14NSi2)2", "formula": "C18H43N2ScSi4", "g_per_mol": 444.9, "ligands_with_charges_guessed_from_their_bond_lengths": {"C5Me5": "Cc1c(C)c(C)[c-](C)c1C, bound by 5 C", "C4H14NSi2": "C[SiH](C)[N-][SiH](C)C, bound by 1 H and 1 N"}, "crystal": "The start is a measured structure (at 223 K, Luo et al., 2011, doi:10.1021/om101047h; COD 4063935). Some of its sites were disordered, and only one of each was kept. As it's used here, it's in P-1 and is made of molecules, with 2 C18H43N2ScSi4 in a primitive cell.", "method": "Plane-wave PAW DFT in VASP 6.6.1, at 520 eV, without spin–orbit coupling. rev-vdW-DF2 relaxed the crystal, with its cell and in its starting symmetry unless a mode at Γ proved clearly unstable, and the free molecule. r²SCAN-D4, r²SCAN+rVV10 and, in all but the dearest crystals, PBE0-D4 are single points on those structures. The compound is taken to stay this crystal and to evaporate whole: melting, other crystal forms, the loss of a ligand and decomposition weren't calculated, so a value doesn't show that it can be sublimed. Each molecule is in a cube that keeps it over 9 Å from its images, with a dipole correction. The crystal's k-mesh is 2×2×1 for its energies, in a primitive cell of 9.4×11.2×14.2 Å, and repeats over at least 10.5 Å for its relaxation. PBE0's exact exchange is cut off at 7 Å in both phases. No larger or smaller molecule was tried in the vapour. Its vibrations weren't calculated, so it has no vapour pressure, and the crystal's stability is untested.", "known_errors": ["In a check against measurements, rev-vdW-DF2 met our marks for enthalpies and temperatures, but missed our mark for changes between like compounds. They're mostly halides, carbonyls, cyclopentadienyls and β-diketonates, with no amide or alkoxide. Some vibrations, single points and gases' shapes were redone after its first scores.", "On 69 measured crystals the enthalpy's mean error was 13% in rev-vdW-DF2, 13% in r²SCAN-D4, 19% in r²SCAN+rVV10 and 11% in PBE0-D4, with biases of +8%, +3%, +17% and +3%. Part of that is the measurements', as two of one compound differ by 13% on average, in the 39 that have several. In rev-vdW-DF2 the change between 92 like pairs was off by 14 kJ/mol (81% of its mean size), with the right sign in 40 of the 53 changes of 10 kJ/mol or more.", "On 29, the kelvins at which a measured pressure is reached were off by 8%, 12%, 8% and 12%, in that order of methods, and the pressures by a mean 1.0, 1.6, 1.0 and 1.7 powers of ten. For the 16 metal-organics, hypothetical packings included, log10 of the calculated pressure over the measured one averaged +1.2, +1.9, +0.1 and +2.4, and 9 M(acac)3's entropies of sublimation were 12 to 20% too high, which r²SCAN+rVV10's high enthalpies offset.", "Hypothetical packings were off by 24% in 25 enthalpies and 15% in 6 temperatures, in rev-vdW-DF2. The worst temperature, ZrBr4's, was off by -44%.", "A second DFT program, our DFT code, repeated 44 early crystals' static energies on the same structures. It differed by a mean 1.5% in r²SCAN+rVV10, but was always lower in rev-vdW-DF2: by 4 to 7% for compounds with carbon, and by up to 18% for halides.", "In small crystals, 680 eV (six tested) or finer grids (five) moved the static energies by 0.6% at most. Another 3 Å on the least vacuum and the mesh's least repeat (eleven) moved them by up to 0.3%, or 2% in SbI3. A larger cell for the vibrations moved six crystals' entropies by up to 1.6%, and their lowest optical modes by up to 7%, but in 39 whose first cell had forces of over 0.04 eV/Å it moved the entropy by up to 6%, and in 17 of those a low mode by 10 to 58%. ", "For a random 30 early molecules of over 35 atoms, a longer search of the gas's shapes, from another seed, gained at most 0.6 kJ/mol (0.3% of the static energy). "], "spin": {"net_unpaired_electrons": "0", "about": "No other spin of the crystal's own molecule was calculated."}, "sublimation": [{"change": "Sc(C5Me5)(C4H14NSi2)2, crystal → Sc(C5Me5)(C4H14NSi2)2, gas", "static_energy_kJ_per_mol": {"rev-vdW-DF2": 135.6, "r²SCAN-D4": 119.5, "r²SCAN+rVV10": 136.4, "PBE0-D4": 116.3, "range": "20.1 kJ/mol, 16% of their mean size"}, "enthalpy_at_298_K_kJ_per_mol_guessed_as_2RT_less": {"rev-vdW-DF2": 130.7, "r²SCAN-D4": 114.5, "r²SCAN+rVV10": 131.4, "PBE0-D4": 111.4, "range": "20.0 kJ/mol, 16% of their mean size"}}], "parts_of_the_first_static_energy_kJ_per_mol": {"parting_the_rigid_molecules_in_rev-vdW-DF2": 141.3, "their_relaxing_in_the_gas_in_rev-vdW-DF2": -5.7, "the_D4_term_of_r²SCAN-D4": 87.6, "the_D4_term_of_PBE0-D4": 137.8}, "in_rev-vdW-DF2": {"mean_bonds_Å": {"measured": {"Sc–N": 2.08, "Sc–C": 2.461}, "relaxed_crystal": {"Sc–N": 2.085, "Sc–C": 2.472}, "gas": {"Sc–N": 2.09, "Sc–C": 2.474}}, "crystal": {"density_g_per_cm3": 1.132, "short_contacts_between_molecules_Å": {"C···H": 2.71, "Si···H": 3.14, "H···H": 2.2}, "space_group": "P-1", "hall_symbol": "-P 1", "cell_Å_and_degrees": [9.431, 11.183, 14.032, 94.966, 108.297, 108.385], "fractional_sites": "Sc 0.3608 0.2552 0.7515; Si 0.3611 0.5654 0.7499; Si 0.0418 0.9782 0.7345; Si 0.1767 0.3211 0.5747; Si 0.1979 0.2360 0.8926; N 0.3076 0.4077 0.6929; N 0.1760 0.1328 0.7875; C 0.5775 0.2866 0.5893; C 0.4275 0.0069 0.6253; C 0.7464 0.4829 0.8094; C 0.4999 0.0263 0.8667; C 0.6934 0.3210 0.9777; C 0.1824 0.6123 0.7399; C 0.4889 0.6829 0.6944; C 0.8315 0.9741 0.6724; C 0.0400 0.8706 0.8311; C 0.2234 0.3758 0.4616; C 0.9601 0.2909 0.5513; C 0.0337 0.3013 0.8789; C 0.2510 0.1811 0.0174; C 0.5799 0.2545 0.6911; C 0.5108 0.1274 0.7073; C 0.6528 0.3412 0.7880; C 0.5424 0.1361 0.8143; C 0.6272 0.2685 0.8642; H 0.5857 0.3867 0.5875; H 0.4671 0.2232 0.5264; H 0.6786 0.2746 0.5711; H 0.3480 0.0215 0.5545; H 0.5146 0.9738 0.6045; H 0.3539 0.9277 0.6505; H 0.7085 0.5392 0.8585; H 0.7334 0.5200 0.7382; H 0.8757 0.5044 0.8499; H 0.4591 0.0506 0.9287; H 0.4035 0.9404 0.8128; H 0.6044 0.9985 0.9013; H 0.6881 0.4168 0.9966; H 0.6278 0.2575 0.0177; H 0.8205 0.3306 0.0117; H 0.1136 0.6079 0.6590; H 0.2201 0.7119 0.7817; H 0.1005 0.5488 0.7712; H 0.5958 0.6614 0.6961; H 0.5299 0.7825 0.7373; H 0.4201 0.6799 0.6139; H 0.7453 0.8748 0.6385; H 0.7928 0.0164 0.7293; H 0.8243 0.0304 0.6114; H 0.1617 0.8769 0.8770; H 0.9685 0.7687 0.7934; H 0.9857 0.8982 0.8844; H 0.2067 0.4686 0.4555; H 0.1411 0.3068 0.3895; H 0.3475 0.3900 0.4689; H 0.9292 0.2573 0.6162; H 0.8804 0.2188 0.4804; H 0.9373 0.3813 0.5439; H 0.0033 0.3365 0.8070; H 0.0669 0.3807 0.9436; H 0.9238 0.2250 0.8768; H 0.1612 0.0865 0.0111; H 0.2559 0.2491 0.0810; H 0.3686 0.1710 0.0376; H 0.4568 0.5817 0.8617; H 0.0883 0.9219 0.6526; H 0.2011 0.1906 0.5827; H 0.3499 0.3475 0.8977"}, "gas": {"Sc(C5Me5)(C4H14NSi2)2": {"search": "The learned potential OrbMol-v2 relaxed 48 shaken starts, with any groups turned, and no other isomer tried. DFT relaxed the shape that it has in the crystal's start, and the potential's lowest. They ended within 0.3 kJ/mol. One ring was then turned halfway to its next atom and it was relaxed again, which gained under 0.3 kJ/mol, if anything.", "ligand_atoms_at_bonding_distance": "Sc has 5 C and 2 H and 2 N", "dipole_D": 0.08, "structure_Å": "Sc -0.394 -0.115 -0.110; Si 0.899 -1.805 2.636; Si 1.111 2.359 -2.055; Si 1.930 -1.708 -0.317; Si 0.362 2.397 0.968; N 0.916 -1.316 0.990; N 0.469 1.727 -0.592; C -2.187 -3.036 0.719; C -1.435 -2.634 -2.364; C -3.304 -0.272 1.825; C -2.093 0.363 -3.158; C -3.287 1.834 -0.594; C 2.247 -0.976 3.657; C 1.082 -3.670 2.847; C 2.903 2.917 -1.879; C 0.114 3.822 -2.704; C 2.081 -3.524 -0.772; C 3.628 -0.912 -0.329; C 1.973 2.562 1.915; C -0.630 3.979 1.165; C -2.258 -1.751 -0.047; C -1.907 -1.568 -1.418; C -2.759 -0.508 0.446; C -2.221 -0.219 -1.782; C -2.752 0.434 -0.636; H -2.042 -2.863 1.796; H -1.359 -3.674 0.373; H -3.119 -3.619 0.604; H -0.917 -3.449 -1.839; H -2.288 -3.086 -2.902; H -0.747 -2.236 -3.126; H -3.260 0.791 2.108; H -2.750 -0.838 2.588; H -4.362 -0.583 1.891; H -2.073 1.462 -3.134; H -1.178 0.028 -3.671; H -2.947 0.066 -3.793; H -3.313 2.231 0.432; H -2.683 2.524 -1.204; H -4.322 1.874 -0.981; H 3.246 -1.210 3.253; H 2.217 -1.326 4.703; H 2.135 0.118 3.664; H 0.330 -4.224 2.265; H 0.970 -3.955 3.906; H 2.079 -4.008 2.517; H 3.299 3.273 -2.845; H 2.990 3.746 -1.158; H 3.551 2.098 -1.531; H -0.948 3.564 -2.840; H 0.504 4.167 -3.675; H 0.163 4.671 -2.003; H 2.747 -4.040 -0.061; H 2.511 -3.645 -1.779; H 1.106 -4.033 -0.747; H 3.553 0.161 -0.099; H 4.126 -1.026 -1.305; H 4.273 -1.380 0.434; H 2.570 1.641 1.839; H 1.799 2.779 2.981; H 2.571 3.390 1.499; H -0.057 4.831 0.763; H -0.833 4.189 2.227; H -1.588 3.934 0.628; H -0.426 -1.400 3.227; H 1.068 1.271 -3.095; H 1.112 -1.037 -1.454; H -0.460 1.266 1.650"}}}, "run_times": ["r²SCAN single point on a molecule, to choose its spin, in VASP (68 atoms): 79 s on 32 vCPUs (Intel Xeon).", "rev-vdW-DF2 relaxation of a crystal and its cell in VASP (136 atoms): 1,074 s on 16 vCPUs (Intel Xeon).", "single points on a crystal, up to r²SCAN+rVV10, in VASP (136 atoms): 599 s on 16 vCPUs (AMD EPYC).", "single points on a crystal, up to PBE0, in VASP (136 atoms): 2,410 s on 16 vCPUs (AMD EPYC).", "rev-vdW-DF2 single point on a molecule in its crystal's shape, in VASP (68 atoms): 125 s on 32 vCPUs (AMD EPYC).", "a search of a molecule's shapes, with the learned potential OrbMol-v2 (68 atoms): 581 s on 8 vCPUs (AMD EPYC).", "rev-vdW-DF2 relaxation of a molecule in VASP, 3 runs (68 atoms): 855 to 1,389 s each on 32 vCPUs (AMD EPYC).", "single points on a molecule, up to r²SCAN+rVV10, in VASP (68 atoms): 435 s on 32 vCPUs (AMD EPYC).", "single points on a molecule, up to PBE0, in VASP (68 atoms): 389 s on 32 vCPUs (AMD EPYC)."]}